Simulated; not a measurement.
{"formula": "Zr8C4N3", "space_group": "C2/m", "property": "plasma frequency and Fermi velocity", "method": {"name": "r²SCAN", "program": "The DFT code and BoltzTraP2 26.3.1", "known_error": "In our tests on 28 metals, its plasma frequencies missed the measured ones by 13% in the median and were mostly too high, most of all in the magnets Fe and FeSn, at 1.7 and 2.6 times the measured."}, "notes": ["BoltzTraP2 interpolated the bands from 2112 irreducible k-points. The sums over the Fermi surface are at 300 K, without spin–orbit coupling. The plasma frequency is Drude's, unscreened. All electrons are taken to have one mean free path λ, which isn't calculated. Correlations that make electrons heavier are left out."], "structure": {"cell": {"a": 9.308, "b": 9.318, "c": 6.583, "beta": 134.91}, "sites": [["Zr", "4g", 0, 0.2438, 0], ["Zr", "4h", 0, 0.2519, 0.5], ["Zr", "4i", 0.2431, 0, 0.486], ["Zr", "4i", 0.244, 0, 0.9989], ["C", "2a", 0, 0, 0], ["C", "2d", 0, 0.5, 0.5], ["C", "4e", 0.25, 0.25, 0], ["N", "2c", 0, 0, 0.5], ["N", "4f", 0.25, 0.25, 0.5]], "relaxed_in": "r²SCAN", "starting_structure": "a calculated one from the Alexandria database"}, "values": {"plasma_frequency_eV": 3.55, "rms_fermi_velocity_1e5_m_per_s": 5.17, "resistivity_times_mean_free_path_1e-16_ohm_m2": 21.9, "lowest_plasma_frequency_eV": 3.34, "highest_plasma_frequency_eV": 3.82, "resistivity_times_mean_free_path_along_best_axis_1e-16_ohm_m2": 19.5, "resistivity_times_mean_free_path_along_worst_axis_1e-16_ohm_m2": 24.0}, "ground_state": {"method": "r²SCAN", "program": "dft", "energy_above_hull_meV_per_atom": 21, "magnetic_order": "none"}, "notes_on_the_results": {"notes": ["The plasma frequency is 3.82 eV at 15° from a, 3.46 along b and 3.34 at 15° from the normal to the ab plane, with a root mean square of 3.55. On their own k-mesh, these sums have 0.24 states per eV and atom at the Fermi level.", "The resistivity times λ is 19.5 × 10⁻¹⁶ Ω m² at 20° from a, 22.6 along b and 24.0 at 20° from the normal to the ab plane, with a harmonic mean of 21.9."]}, "run_times": {"this_property": ["r²SCAN single point with band energies, 8 runs (15 atoms, 6×6×6 k-mesh): from 13 s (bands at 100 k-points) to 37 s (bands at 1,056 k-points) on 16 vCPUs (AMD EPYC), summing to 3.0 min.", "BoltzTraP2, band interpolation and Boltzmann transport, 4 runs (15 atoms): from 3 s (3 bands, 100 irreducible k-points) to 16 s (4 bands, 2,112 irreducible k-points) on 4 vCPUs (AMD EPYC), summing to 28 s.", "Together these used 49 vCPU-minutes."]}}